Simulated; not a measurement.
{"formula": "NaLuP2S6", "space_group": "P-1", "property": "refractive index and optical absorption", "method": {"name": "r²SCAN by independent particles, moved to HSE06's gap, without excitons, local fields, phonons or spin–orbit coupling", "program": "dft", "known_error": "In our tests on 54 crystals with direct gaps over 1.2 eV, it missed the refractive index measured below the gap by 3% on average, while Abbe numbers were about a quarter too high, and absorption near the edge was often only half the measured."}, "notes": ["Local fields, which are strong in a molecule or a molecular ion, would lower the index most along its bonds, and can halve the birefringence.", "The onsets share the error of HSE06's gap. In our tests on 150 semiconductors to which it gave 1 to 4 eV, HSE06 missed the measured gap by 0.3 eV on average, and was up to about 1 eV too narrow in ionic ones.", "Coordinates of k are in the reciprocal axes of the conventional cell.", "The remaining notes are on the crystal's structure and ground state.", "The gap in r²SCAN is typically 20 to 30% too narrow, by our tests."], "values": {"refractive_index_at_long_wavelengths": 2.3, "electronic_permittivity": 5.29, "refractive_index_at_589_nm": 2.4, "refractive_index_at_589_nm_by_polarisation": {"at 47° from a": 2.29, "at 43° from a": 2.38, "at 37° from c": 2.52}, "birefringence_at_long_wavelengths": 0.21, "birefringence_at_589_nm": 0.234, "abbe_number": 18, "onset_of_direct_absorption_at_1_per_μm_eV": 3.8, "onset_above_band_gap_eV": 0.23, "onset_of_direct_absorption_at_10_per_μm_eV": 4.23, "direct_absorption_at_589_nm_per_μm": 0, "efficiency_of_an_ideal_solar_cell_0.5_μm_thick_by_direct_absorption_percent": 0.4}, "structure": {"cell": {"a": 6.839, "b": 7.043, "c": 9.269, "alpha": 86.8, "beta": 87.64, "gamma": 88.15}, "sites": [["Na", "2i", 0.031, 0.1074, 0.228], ["Lu", "2i", 0.4644, 0.6165, 0.2387], ["P", "2i", 0.1537, 0.5358, 0.5217], ["P", "2i", 0.4335, 0.8924, 0.9354], ["S", "2i", 0.1634, 0.5259, 0.7405], ["S", "2i", 0.1996, 0.7968, 0.0565], ["S", "2i", 0.2048, 0.7919, 0.4236], ["S", "2i", 0.3302, 0.3339, 0.4325], ["S", "2i", 0.355, 0.3199, 0.0581], ["S", "2i", 0.3758, 0.0244, 0.7437]], "relaxed_in": "r²SCAN", "starting_structure": "a measured one from the Crystallography Open Database"}, "ground_state": {"method": "r²SCAN", "program": "dft", "energy_above_hull_meV_per_atom": 0, "magnetic_order": "none"}, "notes_on_the_results": {"notes": ["Every transition is moved up by 0.63 eV, which makes the least direct gap 3.59 eV, as in HSE06. The band gap in HSE06 is 3.56 eV, and without phonons nothing is absorbed between the two.", "The transition across r²SCAN's least direct gap, at the zone-boundary point k = (0.5, 0.5, 0), is weak: its Kane energy 2|p|²/m is 0.12 eV, as a mean over polarisations. The first transition at that point whose mean Kane energy is 1 eV or more lies 1.20 eV higher.", "Some polarisation reaches 1 per μm at 3.69 eV, and at 3.91 eV all of them do, a spread of 0.22 eV.", "Up to 11 eV, the mean ε₂, smoothed, has peaks of 8.1 at 5.9 eV and 6.9 at 9.2 eV."]}, "run_times": {"this_property": ["HSE06 single point with band energies (20 atoms, 24 k-points, bands at 3 k-points): 2.9 min on 32 vCPUs (AMD EPYC).", "r²SCAN single point with independent-particle optics, 2 runs (20 atoms, 36 k-points): 9 s (1 k-point for the optics, 48 empty bands) and 2.2 min (94 empty bands) on 16 vCPUs (AMD EPYC).", "Together these used 2.2 vCPU-hours."]}}